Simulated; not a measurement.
{"material": "amorphous Zr₀.₈Ta₀.₂O₂.₁ on 4H-SiC", "family": "amorphous insulators on GaN and silicon carbide", "design": {"channel": "4H-SiC", "host": "Zr", "guest": "Ta", "share": 0.2, "nitrogen": 0}, "what": "one cell of amorphous Zr₀.₈Ta₀.₂O₂.₁", "formula": "Ta6Zr24O63", "method": "Quenched from the melt with the learned potential PET-MAD, which also gave the vibrations, and relaxed with its cell in r²SCAN (our DFT code). The gap with vibrations is from one snapshot, so its difference from the gap at rest is noisy. A gap is at Γ. It passes over one filled level for every 20 anions, and up to as many empty ones that are spread over fewer than ten atoms. The optical permittivity is from r²SCAN in VASP.", "check_against_measurements": {"summary": "Barriers for holes were compared with 18 photoemission values from three groups, mostly of simple oxides on GaN. A change of insulator within one group's values was 0.63 eV off, against 1.03 eV for predicting no change, but among the metal oxides alone it was hardly better than predicting no change. Barriers for electrons failed the same check (1.6 eV off, no better than no change), and oxynitrides, the interface's own dipole and the other properties are unchecked.", "properties": {"barrier for holes": {"bar": "missed, with an error in a change of 0.63 eV, where 0.5 was allowed and predicting no change gives 1.03", "least_change_taken_as_resolved": "0.65 eV"}}, "failed": {"barrier for electrons": "an error in a change of 1.63 eV, against a bar of 0.50 and 1.60 for predicting no change"}}, "known_limit": "Against 12 measured cases on GaN and SiC, ten of this method's conduction edges were within about 0.8 eV, as often high as low. MgO's was about 3 eV too low, and that of an oxide of Al and Ti 1.5 eV too high. So a change in the barrier for electrons between insulators was no better than predicting none.", "caveats": ["By our own rule, a cell is partly crystallised if its cations' strongest Bragg peak is over half a perfect crystal's. Glassy ones have 0.15 to 0.4 of it, and some lie between.", "The hybrid's gaps of these glasses can miss those of real films by about 2 eV either way. Silica's is 9.9 eV against a measured 8.9 (Afanas'ev and Stesmans, 2000), and MgO's barriers on GaN are 2.3 eV for holes and 0.1 for electrons, against a measured 1.2 and 2.8 (Supardan and colleagues, 2019)."], "quench_ps": 13.8, "partly_crystallised": false, "density_g_cm3": 5.498, "optical_permittivity_zz": 4.2, "gap_ev": {"r2scan": 4.154, "hse06": 5.221, "dielectric_dependent_pbe0": 5.88, "dielectric_dependent_pbe0_with_vibrations": 5.813}, "cations": {"Ta": {"anions_around": 5.5, "median_bond_angstrom": 1.96}, "Zr": {"anions_around": 6.375, "median_bond_angstrom": 2.126}}, "largest_force_left_ev_angstrom": 0.045, "structure_from_learned_potential": {"lattice_angstrom": [[10.923, 0.0, 0.0], [0.0, 10.923, 0.0], [0.0, 0.0, 10.923]], "sites_fractional": [["O", 0.6745, 0.3162, 0.9448], ["Ta", 0.6012, 0.764, 0.9388], ["O", 0.3135, 0.2656, 0.6041], ["O", 0.9334, 0.1386, 0.5517], ["O", 0.8424, 0.5941, 0.7914], ["O", 0.0681, 0.4991, 0.7839], ["O", 0.536, 0.4511, 0.491], ["O", 0.8954, 0.3759, 0.9791], ["Zr", 0.6056, 0.5455, 0.1388], ["Zr", 0.3608, 0.7294, 0.7844], ["Zr", 0.4479, 0.4376, 0.906], ["Zr", 0.2907, 0.9252, 0.2015], ["O", 0.7125, 0.8807, 0.271], ["O", 0.4757, 0.4367, 0.0834], ["O", 0.1428, 0.2748, 0.8539], ["Zr", 0.957, 0.4604, 0.6291], ["Zr", 0.0803, 0.731, 0.4852], ["Ta", 0.3361, 0.876, 0.5184], ["O", 0.2047, 0.7338, 0.8592], ["O", 0.7224, 0.4154, 0.211], ["O", 0.6882, 0.2659, 0.414], ["O", 0.1249, 0.264, 0.3421], ["O", 0.2941, 0.0417, 0.5577], ["Ta", 0.0609, 0.6866, 0.1502], ["O", 0.993, 0.8736, 0.8063], ["Zr", 0.2135, 0.3873, 0.7294], ["Zr", 0.7834, 0.2741, 0.106], ["Zr", 0.1204, 0.1077, 0.9327], ["O", 0.2659, 0.4647, 0.9117], ["O", 0.6949, 0.5893, 0.9826], ["O", 0.9346, 0.7971, 0.1667], ["O", 0.0188, 0.6155, 0.9929], ["Zr", 0.0316, 0.6989, 0.8241], ["Zr", 0.7982, 0.1823, 0.8304], ["O", 0.6616, 0.7745, 0.4953], ["Zr", 0.9459, 0.9934, 0.6708], ["O", 0.111, 0.2484, 0.0703], ["O", 0.0957, 0.541, 0.5148], ["Zr", 0.5786, 0.0748, 0.3327], ["O", 0.969, 0.1186, 0.816], ["O", 0.5487, 0.7226, 0.1274], ["O", 0.9198, 0.2432, 0.2244], ["O", 0.7114, 0.0337, 0.4639], ["O", 0.2843, 0.4251, 0.4075], ["Zr", 0.625, 0.9307, 0.6218], ["O", 0.8931, 0.7137, 0.4332], ["O", 0.4992, 0.9313, 0.4522], ["O", 0.921, 0.0239, 0.3041], ["O", 0.7191, 0.869, 0.0049], ["O", 0.5174, 0.0738, 0.6868], ["Zr", 0.0835, 0.418, 0.9857], ["O", 0.4505, 0.8358, 0.6542], ["Zr", 0.8541, 0.1863, 0.4028], ["Zr", 0.8421, 0.8836, 0.4146], ["O", 0.0847, 0.4853, 0.1663], ["O", 0.02, 0.9064, 0.5135], ["O", 0.9098, 0.3906, 0.4229], ["O", 0.4174, 0.6847, 0.4343], ["O", 0.8151, 0.8775, 0.6078], ["O", 0.7517, 0.0489, 0.7249], ["O", 0.6626, 0.7739, 0.765], ["Ta", 0.3662, 0.1373, 0.7174], ["Zr", 0.0848, 0.4458, 0.3547], ["O", 0.4632, 0.8524, 0.9006], ["O", 0.2172, 0.0587, 0.3138], ["Zr", 0.0759, 0.128, 0.2072], ["Ta", 0.3904, 0.5274, 0.499], ["Zr", 0.7106, 0.446, 0.4078], ["O", 0.7046, 0.1204, 0.2075], ["Zr", 0.2788, 0.2026, 0.4275], ["O", 0.2265, 0.041, 0.0797], ["O", 0.2444, 0.8377, 0.3768], ["O", 0.5998, 0.4673, 0.7791], ["Zr", 0.5659, 0.7776, 0.3227], ["O", 0.4396, 0.1891, 0.3545], ["O", 0.7767, 0.5231, 0.5624], ["Zr", 0.7833, 0.6924, 0.6309], ["O", 0.0818, 0.3332, 0.6143], ["O", 0.995, 0.0264, 0.0678], ["O", 0.2315, 0.7693, 0.6109], ["O", 0.3967, 0.2755, 0.8172], ["O", 0.6298, 0.5997, 0.3179], ["Ta", 0.7469, 0.4607, 0.8569], ["O", 0.3436, 0.538, 0.6678], ["O", 0.2007, 0.7778, 0.126], ["Zr", 0.8236, 0.9679, 0.1214], ["O", 0.0949, 0.6454, 0.3173], ["O", 0.83, 0.3486, 0.74], ["O", 0.256, 0.0485, 0.813], ["O", 0.976, 0.6783, 0.6428], ["O", 0.4704, 0.9389, 0.23], ["O", 0.4696, 0.6252, 0.891], ["O", 0.7908, 0.1143, 0.9987]]}, "structure_after_r2scan": {"lattice_angstrom": [[10.978, -0.473, 0.005], [-0.473, 10.833, 0.126], [0.005, 0.126, 10.898]], "sites_fractional": [["O", 0.687, 0.2796, 0.9559], ["Ta", 0.6081, 0.7576, 0.9312], ["O", 0.2845, 0.2604, 0.5991], ["O", 0.9497, 0.1479, 0.584], ["O", 0.8526, 0.573, 0.7866], ["O", 0.0623, 0.4804, 0.7937], ["O", 0.5141, 0.4696, 0.4828], ["O", 0.8932, 0.3809, 0.9922], ["Zr", 0.6095, 0.5442, 0.1428], ["Zr", 0.3708, 0.723, 0.7723], ["Zr", 0.442, 0.4257, 0.9056], ["Zr", 0.2779, 0.9339, 0.1755], ["O", 0.7316, 0.8824, 0.2641], ["O", 0.48, 0.425, 0.0794], ["O", 0.1083, 0.2645, 0.8438], ["Zr", 0.9324, 0.4517, 0.6396], ["Zr", 0.0793, 0.7415, 0.4737], ["Ta", 0.3428, 0.876, 0.4963], ["O", 0.218, 0.7395, 0.8527], ["O", 0.7166, 0.4239, 0.2273], ["O", 0.6946, 0.2817, 0.4425], ["O", 0.0939, 0.2508, 0.3759], ["O", 0.2966, 0.0428, 0.5287], ["Ta", 0.0509, 0.6607, 0.1539], ["O", 0.964, 0.8136, 0.7602], ["Zr", 0.2054, 0.3804, 0.7299], ["Zr", 0.7672, 0.2693, 0.1299], ["Zr", 0.128, 0.0979, 0.9412], ["O", 0.2627, 0.4575, 0.904], ["O", 0.7043, 0.5745, 0.9831], ["O", 0.926, 0.7678, 0.1455], ["O", 0.0279, 0.6025, 0.9893], ["Zr", 0.0525, 0.6713, 0.8144], ["Zr", 0.8059, 0.1548, 0.8592], ["O", 0.6686, 0.806, 0.4953], ["Zr", 0.0014, 0.9935, 0.6717], ["O", 0.119, 0.2419, 0.0698], ["O", 0.1977, 0.5952, 0.452], ["Zr", 0.5819, 0.1316, 0.3778], ["O", 0.9602, 0.0596, 0.8444], ["O", 0.5649, 0.7207, 0.1092], ["O", 0.9113, 0.2662, 0.2434], ["O", 0.7289, 0.0601, 0.4786], ["O", 0.285, 0.4075, 0.3903], ["Zr", 0.6268, 0.942, 0.6298], ["O", 0.8869, 0.738, 0.4635], ["O", 0.5088, 0.954, 0.4403], ["O", 0.9155, 0.0413, 0.312], ["O", 0.7409, 0.8661, 0.9845], ["O", 0.4965, 0.0856, 0.6609], ["Zr", 0.08, 0.4094, 0.9869], ["O", 0.4552, 0.837, 0.6417], ["Zr", 0.8707, 0.2085, 0.4328], ["Zr", 0.8352, 0.9062, 0.4313], ["O", 0.1013, 0.4793, 0.173], ["O", 0.0349, 0.9212, 0.5069], ["O", 0.9114, 0.4011, 0.4518], ["O", 0.42, 0.7065, 0.428], ["O", 0.8242, 0.9146, 0.6244], ["O", 0.6985, 0.0444, 0.7726], ["O", 0.6712, 0.7598, 0.7589], ["Ta", 0.344, 0.1303, 0.6977], ["Zr", 0.095, 0.4495, 0.3738], ["O", 0.482, 0.8475, 0.8839], ["O", 0.219, 0.0848, 0.2732], ["Zr", 0.0522, 0.146, 0.2189], ["Ta", 0.3641, 0.5425, 0.4869], ["Zr", 0.6887, 0.4694, 0.4238], ["O", 0.6536, 0.145, 0.2182], ["Zr", 0.2728, 0.2067, 0.414], ["O", 0.2724, 0.0263, 0.017], ["O", 0.227, 0.8473, 0.3703], ["O", 0.6001, 0.4333, 0.7986], ["Zr", 0.5669, 0.7954, 0.3131], ["O", 0.4392, 0.2242, 0.358], ["O", 0.7695, 0.5385, 0.5727], ["Zr", 0.8138, 0.7158, 0.6489], ["O", 0.0996, 0.4041, 0.5799], ["O", 0.035, 0.0027, 0.0924], ["O", 0.2325, 0.7849, 0.6054], ["O", 0.3658, 0.2618, 0.8134], ["O", 0.6252, 0.6162, 0.316], ["Ta", 0.7505, 0.4411, 0.8735], ["O", 0.339, 0.5424, 0.6613], ["O", 0.1891, 0.7649, 0.1387], ["Zr", 0.847, 0.9314, 0.1179], ["O", 0.0212, 0.623, 0.3259], ["O", 0.8295, 0.3265, 0.7549], ["O", 0.1949, 0.0403, 0.7604], ["O", 0.0086, 0.6348, 0.6226], ["O", 0.4409, 0.8971, 0.2223], ["O", 0.4762, 0.615, 0.8793], ["O", 0.8282, 0.111, 0.0451]]}, "run_times": ["r²SCAN and HSE06 on the channel's crystal in our DFT code (8 atoms): 8 s on 16 vCPUs (Intel Xeon).", "melt, quench and vibrations of the glass with PET-MAD, 6 runs (93 atoms): 1,764 to 1,951 s each on 4 vCPUs (AMD EPYC).", "r²SCAN relaxation of the glass in our DFT code, 6 runs (93 atoms): 109 to 373 s each on 16 vCPUs (AMD EPYC, Intel Xeon).", "levels of the glass in our DFT code, once with HSE06 and twice with dielectric-dependent PBE0, 6 runs (93 atoms): 173 to 375 s each on 16 vCPUs (AMD EPYC).", "melt and quench of the insulator on the channel with PET-MAD, 10 runs (273 atoms): 661 to 1,506 s each on 16 vCPUs (AMD EPYC, Intel Xeon).", "r²SCAN relaxation of the stack in our DFT code, 10 runs (369 atoms): 159 to 1,036 s each on 16 vCPUs (AMD EPYC, Intel Xeon)."]}